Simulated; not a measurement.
{"formula": "K2CeCuCl8", "space_group": "P-1", "property": "magnetic ground state among collinear orders", "method": {"name": "r²SCAN+U+rVV10 (U = 3 eV on Cu)", "program": "dft", "known_error": "It can choose the wrong order, or give one to a crystal that really has none, and on three antiferromagnets of divalent Cu in our tests, r²SCAN with a U made the strongest coupling 1.3 to 1.9 times the measured one."}, "notes": ["The moments are spins alone, and a site's is that within a sphere whose radius is about 0.4 of its atom's shortest bond.", "A label such as Cl1 counts that element's sites, in the structure's order.", "In our tests on five chlorides and bromides, the gap in r²SCAN with a U was up to 1.5 eV too narrow."], "caution": "Some of these results are doubtful; see the notes after them.", "values": {"magnetic_order": "antiferromagnetic", "kind_of_order_is_decided_in_this_method": true, "net_moment_μB_per_formula_unit": 0.0, "site_moments_μB": {"Cu": [0.6, -0.6], "Cl1": [0.07, -0.07], "Cl2": [0.07, -0.07]}, "list_of_orders": [{"order": "the ground state's order (spins opposed in all of the Cu–Cu pairs at 6.61 Å, none at 7.13 Å and none at 8.00 Å)", "energy_meV_per_magnetic_atom": -1.2}, {"order": "spins opposed in all of the Cu–Cu pairs at 6.61 Å, all at 7.13 Å and none at 8.00 Å", "energy_meV_per_magnetic_atom": -1.2}, {"order": "spins opposed in none of the Cu–Cu pairs at 6.61 Å, none at 7.13 Å and all at 8.00 Å", "energy_meV_per_magnetic_atom": -1.1}, {"order": "spins opposed in none of the Cu–Cu pairs at 6.61 Å, all at 7.13 Å and all at 8.00 Å", "energy_meV_per_magnetic_atom": -1.1}, {"order": "parallel spins", "energy_meV_per_magnetic_atom": 0}]}, "structure": {"cell": {"a": 6.61, "b": 7.134, "c": 7.999, "alpha": 74.98, "beta": 71.73, "gamma": 73.32}, "sites": [["K", "2i", 0.4011, 0.3618, 0.3229], ["Ce", "1a", 0, 0, 0], ["Cu", "1b", 0, 0, 0.5], ["Cl", "2i", 0.1569, 0.6791, 0.5522], ["Cl", "2i", 0.239, 0.0406, 0.2002], ["Cl", "2i", 0.2008, 0.6287, 0.017], ["Cl", "2i", 0.2765, 0.0854, 0.6905]], "relaxed_in": "r²SCAN+U+rVV10 (U = 3 eV on Cu)", "starting_structure": "a calculated one from the Alexandria database"}, "ground_state": {"method": "r²SCAN+U+rVV10", "program": "dft", "energy_above_hull_meV_per_atom": 46}, "notes_on_the_results": {"notes": ["By their coarse meshes of k-points, the list's energies can be several meV off.", "Spins are opposed in all of the Cu–Cu pairs at 6.61 Å and in none at 7.13 Å. The spins form alternating (100) layers, 6.1 Å apart. With its spins parallel, the net moment is 1.00 μB per formula unit, which counts the spin outside the spheres too.", "This is the lowest state found from 13 collinear starts. The list's distances and energies, per Cu, are from rougher runs with fewer k-points, on the structure relaxed from parallel spins. With the full k-points, and relaxed only where that promised a gain, this state lies 1.2 meV per Cu below parallel spins. Relaxing this order promised next to no gain, so its structure is the one to which the parallel start relaxed. The list leaves out further states, from 0.0 up.", "The electrons with a U may settle in several states, and this is the lowest that a search found in this cell."]}}